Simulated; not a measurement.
{"formula": "Ba4PtGa3", "space_group": "Pmm2", "property": "Bader charges", "method": {"name": "r²SCAN, with Bader's analysis of the density", "program": "our DFT code", "known_error": "In our tests on over 100 crystals, our DFT code's and VASP's mean charges of an element differed by 0.01 e in the median, and by about 0.3 e at most, in perchlorates, where our DFT code's match a calculation with all the electrons."}, "notes": ["Sites are numbered by element in the order of the structure's list, and are given only where an element's atoms differ by 0.05 e or more.", "A Bader charge is not an oxidation state: in a salt it's usually smaller, and in an alloy it also counts how the atoms share the space.", "Our own script averages the atoms' charges, and gives any maximum of the density on a bond between two like atoms of a non-metal or metalloid to those atoms.", "Electrons between the atoms, as in an electride, count as an atom's unless the density has a maximum there.", "The values leave out spin–orbit coupling."], "values": {"mean_charges_e": {"Ba": 1.08, "Pt": -1.67, "Ga": -0.89}, "charges_of_unlike_sites_e": {"Ba1": 1.08, "Ba2": 1.09, "Ba3": 1.05, "Ba4": 1.11, "Ga1": -1.04, "Ga2": -0.57, "Ga3": -1.05}, "mean_basin_volumes_Å3": {"Ba": 32.8, "Pt": 37.6, "Ga": 33.4}}, "structure": {"cell": {"a": 4.499, "b": 5.187, "c": 11.531}, "sites": [["Ba", "1a", 0, 0, 0], ["Ba", "1b", 0, 0.5, 0.4815], ["Ba", "1c", 0.5, 0, 0.7017], ["Ba", "1d", 0.5, 0.5, 0.1966], ["Pt", "1a", 0, 0, 0.2908], ["Ga", "1b", 0, 0.5, 0.7937], ["Ga", "1c", 0.5, 0, 0.3865], ["Ga", "1d", 0.5, 0.5, 0.8993]], "relaxed_in": "r²SCAN", "starting_structure": "a calculated one from the Alexandria database"}, "ground_state": {"method": "r²SCAN", "program": "our DFT code", "energy_above_hull_meV_per_atom": 44, "magnetic_order": "none"}, "run_times": {"this_property": ["Our DFT code, r²SCAN single point with Bader charges (8 atoms, 336 k-points): 42 s on 4 vCPUs (AMD EPYC)."]}}